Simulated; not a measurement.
{"material": "amorphous ZrO₂", "defect": "Tl in place of Zr", "method": "These results are calculated by density functional theory, in the hybrid HSE06 unless a key names another functional. The film is modelled by 6 periodic cells, with no surface, which were chosen from 12 for a low energy and a wide gap. First the learned potential PET-MAD-S 1.6 quenched them from the melt at about 70 K/ps, with springs to keep hot anions from pairing. r²SCAN then aged each by keeping whichever of over 100 local disturbances lowered it, and r²SCAN+rVV10 relaxed it to zero stress. Plain r²SCAN then relaxed its atoms once more. Each site is a random Zr atom of a cell. The film only relaxes about the defect, and isn't melted or annealed with it, so an impurity that was there during growth may be bonded otherwise. Our plane-wave PAW DFT code relaxed each charge at fixed volume and spin, first in r²SCAN (500 eV) from distorted starts and from the neighbouring charges' structures, and then in HSE06 (450 eV) from the best of those, at Γ. Spin–orbit coupling and zero-point motion are left out. Charged cells have Kumagai and Oba's correction, and vertical levels that of Gake et al., both in our own code, with the film's dielectric constants from perturbation theory in r²SCAN, at Γ in one to three of its cells.", "known_error": "In our tests, mostly on vacancies, H and main-group guests in oxides and nitrides, a site's thermodynamic level in HSE06 moved by 0.05 eV in VASP at the same structures (root mean square), by 0.2 in a cell four times as large, and by 0.2 with 60% more starts, which moved a mean of six sites by 0.1. Most hardly moved, and a few by 1 eV or more. Those starts moved HSE06's vertical levels by 0.4 eV, and formation energies in both HSE06 and r²SCAN by 0.2, apart from two sites in Si₃N₄. Where we compared them, HSE06's gaps of such cells lay from about 1.5 eV under measured ones (SiO₂ and AlN) to about 1 over (Nb₂O₅), so whether a level near an edge is in a real film's gap isn't settled.", "check_against_measurements": "In HSE06, eleven vertical levels in amorphous oxides were 0.9 eV from measured absorption, photoemission and detrapping energies (root mean square), which misses our bar of 0.6, though an absorption also has the attraction that these leave out. The error in a change was 1.2 eV, against 2.1 for predicting none. HSE06's thermodynamic levels in two silicate glasses failed against redox potentials in melts: under 80% of pairs were in order, and changes were worse than predicting none. A melt compensates each charge and these cells don't, and the errors follow the defect's charge, by about 1 eV for each unit.", "definitions": "A level is the Fermi level at which two relaxed charges are equal in energy, whatever barrier lies between them. A vertical level keeps the atoms of its first charge, and has no attraction between electron and hole. Each method's edges are its own highest filled and lowest empty levels of the same cell with nothing added. They can be tail states, and they and the film's own traps can lie on the miscoordinated atoms that a fast quench leaves. U is the level at which a charge gains an electron less that at which it loses one. It is given only at sites where every carrier is on or beside the defect, and the spin on the Tl changes in both steps with no bond between anions made or broken, so its mean needn't be the difference of the mean levels. A carrier counts as spread if under about half of it lies in a sphere of 15 atoms' volume. So small a cell can't hold a shallow, hydrogen-like state. A state with no unpaired electron is spin-restricted. Each method has its own state of each charge, which is the lowest that it found, except that one with a spread carrier has to be 0.7 eV lower to count, and one with a carrier trapped elsewhere 0.5 eV. Charges that weren't tried can be lower, as the film itself can trap further carriers. A bond is any contact within 0.45 Å of the covalent radii's sum that no third atom bridges at over 80°. Formation energies have the Fermi level at the method's own valence edge, and exchange atoms with hcp Tl and ω-Zr. They leave out what the glass itself gained, where undoing the defect shows a gain. If the Tl held all the change, its formal valence would be the charge plus 4. An atom's spin or share is that in its Voronoi cell.", "charges_tried": ["0", "−1", "−2", "−3"], "site": "1 of 6", "place_angstrom": [9.77, 7.43, 2.54], "bonds_of_the_Zr_that_was_there_in_r2scan": "O at 2.10, O at 2.11, O at 2.12, O at 2.21, O at 2.24, O at 2.30, O at 2.67 Å", "the_host_cells_atoms_by_number_of_bonds_in_r2scan": {"O": {"2": 1, "3": 48, "4": 23}, "Zr": {"5": 1, "6": 12, "7": 23}}, "structure_before_relaxing_made_from_the_r2scan_host": {"lattice_angstrom": [[10.781, -0.243, 0.271], [-0.239, 11.402, 0.036], [0.272, 0.034, 10.858]], "positions_angstrom": {"O1": [11.08, 0.84, 10.55], "O2": [0.97, 1.37, 7.25], "O3": [10.12, 6.13, 8.56], "O4": [5.57, 4.63, 1.1], "O5": [1.54, 9.35, 1.35], "O6": [9.0, 8.12, 9.72], "O7": [5.75, 11.24, 7.45], "O8": [2.54, 5.81, 5.42], "O9": [9.94, 6.13, 0.72], "O10": [10.01, 3.56, 1.99], "O11": [0.52, 10.02, 9.43], "O12": [8.1, 4.27, 5.64], "O13": [11.04, 8.69, 3.85], "O14": [5.45, 4.95, 3.89], "O15": [10.36, 9.97, 7.36], "O16": [4.99, 7.62, 0.93], "O17": [-0.52, 7.84, 6.15], "O18": [5.62, 1.86, 1.36], "O19": [8.41, 4.07, 10.84], "O20": [6.07, 11.73, 3.92], "O21": [2.15, 5.17, 8.2], "O22": [10.06, 2.67, 4.63], "O23": [7.68, 6.67, 6.72], "O24": [0.89, 3.88, 10.21], "O25": [4.41, 1.62, 6.08], "O26": [2.54, 5.73, 0.32], "O27": [3.29, 10.88, 4.7], "O28": [9.12, -0.2, 4.6], "O29": [1.23, 0.35, 2.14], "O30": [2.76, -0.11, 10.47], "O31": [3.28, 3.02, 0.6], "O32": [5.83, 7.79, 3.59], "O33": [5.27, 1.02, 9.83], "O34": [-0.43, 5.56, 4.37], "O35": [0.93, 6.89, 2.11], "O36": [8.14, 5.87, 2.97], "O37": [4.39, 6.22, 8.71], "O38": [1.71, 8.08, 8.19], "O39": [9.53, 9.22, 1.45], "O40": [6.79, 6.54, 9.44], "O41": [3.18, 8.34, 5.77], "O42": [7.19, 1.91, 5.92], "O43": [7.02, 2.24, 8.62], "O44": [8.09, 4.61, 8.17], "O45": [1.83, 4.36, 2.76], "O46": [7.95, 9.43, 6.35], "O47": [5.34, 3.95, 9.29], "O48": [3.11, 2.7, 8.68], "O49": [8.62, 0.52, 7.54], "O50": [9.14, 12.41, 2.06], "O51": [3.34, 8.42, 10.37], "O52": [5.46, 3.86, 6.73], "O53": [7.6, 7.27, 0.99], "O54": [1.35, 13.51, 4.16], "O55": [4.26, 8.84, 8.1], "O56": [7.71, 1.47, 0.09], "O57": [8.6, 8.17, 4.15], "O58": [2.2, 3.26, 6.22], "O59": [4.01, -0.4, 2.04], "O60": [6.9, -1.09, 1.78], "O61": [2.76, 11.06, 7.49], "O62": [4.19, 2.66, 3.62], "O63": [8.66, 10.75, 9.94], "O64": [9.89, 2.33, 8.91], "O65": [3.8, 6.16, 2.57], "O66": [6.35, 9.64, 9.93], "O67": [5.17, 6.74, 6.21], "O68": [7.3, 2.79, 3.3], "O69": [0.91, -0.24, 4.74], "O70": [3.38, 8.62, 3.16], "O71": [10.54, 3.9, 6.92], "O72": [5.75, 9.67, 5.21], "Zr73": [6.19, 6.28, 2.16], "Zr74": [4.95, 2.17, 7.93], "Zr75": [7.76, 9.18, 0.33], "Zr76": [7.16, 0.15, 9.12], "Zr77": [3.02, 6.83, 7.28], "Zr78": [8.75, 6.02, 10.06], "Zr79": [0.27, 10.77, 0.55], "Zr80": [10.62, 0.96, 3.77], "Zr81": [2.57, 9.82, 9.11], "Zr82": [2.13, -1.22, 3.24], "Zr83": [5.73, 3.05, 4.8], "Zr84": [5.13, 9.99, 3.16], "Zr85": [10.4, 0.12, 8.64], "Zr86": [6.22, 5.5, 7.68], "Zr87": [3.86, 4.08, 2.33], "Zr88": [1.07, 3.33, 8.03], "Zr89": [9.64, 2.4, 0.26], "Zr90": [5.27, 7.92, 9.79], "Zr91": [7.38, -0.11, 5.74], "Zr92": [3.96, 6.89, 4.46], "Zr93": [7.01, 7.96, 5.35], "Zr94": [8.51, 2.8, 7.26], "Zr95": [2.76, 7.63, 1.37], "Zr96": [10.51, 8.19, 8.39], "Zr97": [3.4, 4.5, 9.7], "Zr98": [1.14, 4.1, 4.72], "Zr99": [0.68, 5.1, 1.08], "Zr100": [4.07, 1.07, 11.47], "Zr101": [4.12, 10.05, 6.43], "Zr102": [8.82, 4.11, 3.72], "Zr103": [6.63, 3.13, 10.69], "Zr104": [2.4, 1.22, 5.74], "Zr105": [7.3, 1.0, 2.21], "Zr106": [9.49, 5.68, 6.56], "Zr107": [9.9, 9.42, 5.4], "Tl108": [9.77, 7.43, 2.54]}}, "gap_in_hse06_ev": 5.28, "gap_in_r2scan_ev": 4.11, "levels": [{"charges": "0/−1", "above_valence_edge_in_hse06_ev": 0.85, "below_conduction_edge_in_hse06_ev": 4.43, "above_valence_edge_in_r2scan_ev": 0.28, "notes_on_hse06": ["Here the spin changes on the atoms beside the Tl, and hardly on the Tl itself."]}, {"charges": "−1/−2", "above_valence_edge_in_hse06_ev": 3.48, "below_conduction_edge_in_hse06_ev": 1.8, "above_valence_edge_in_r2scan_ev": 2.73}, {"charges": "−2/−3", "above_valence_edge_in_hse06_ev": 3.24, "below_conduction_edge_in_hse06_ev": 2.04, "above_valence_edge_in_r2scan_ev": 2.51}, {"charges": "−1/−3", "above_valence_edge_in_hse06_ev": 3.36, "below_conduction_edge_in_hse06_ev": 1.92, "above_valence_edge_in_r2scan_ev": 2.62}], "vertical_levels": [{"from_charge": "0", "to_charge": "−1", "above_valence_edge_in_hse06_ev": 2.26, "below_conduction_edge_in_hse06_ev": 3.02}, {"from_charge": "−1", "to_charge": "−2", "above_valence_edge_in_hse06_ev": 4.75, "below_conduction_edge_in_hse06_ev": 0.53}, {"from_charge": "−2", "to_charge": "−1", "above_valence_edge_in_hse06_ev": 2.29, "below_conduction_edge_in_hse06_ev": 2.99}, {"from_charge": "−2", "to_charge": "−3", "above_valence_edge_in_hse06_ev": 4.34, "below_conduction_edge_in_hse06_ev": 0.94}, {"from_charge": "−3", "to_charge": "−2", "above_valence_edge_in_hse06_ev": 2.18, "below_conduction_edge_in_hse06_ev": 3.1}], "u_by_charge_in_hse06_ev": {"−2": -0.24}, "states_in_hse06": [{"charge": "0", "unpaired_electrons": 1, "carriers": "on or beside the defect", "lowest_of_the_charges_tried_at_fermi_levels": "below 0.85 eV", "formation_energy_in_r2scan_ev": 10.08, "bonds_of_the_added_Tl": "O at 2.14, O at 2.21, O at 2.30, O at 2.35, O at 2.41, O at 2.47 Å", "atoms_with_most_spin": [{"atom": "O35", "spin": 0.72, "from_the_added_atom_angstrom": 2.4, "bonds": "Zr at 2.14, Zr at 2.17, Tl at 2.41 Å"}, {"atom": "O45", "spin": 0.19, "from_the_added_atom_angstrom": 4.3, "bonds": "Zr at 2.13, Zr at 2.15, Zr at 2.16 Å"}], "other_minima": [{"uncorrected_energy_over_this_in_hse06_ev": -0.29, "unpaired_electrons": 1, "carriers": "some trapped elsewhere in the film"}], "unpaired_electrons_tried_in_either_method": [1], "starts": {"HSE06": 3, "r²SCAN": 9}, "largest_force_ev_per_angstrom": 0.015, "relaxed_positions_of_atoms_that_moved_over_0.15_angstrom": {"O5": [1.5, 9.2, 1.39], "O9": [10.08, 6.24, 0.78], "O35": [1.2, 6.73, 2.31], "O36": [7.96, 5.78, 3.02], "O39": [9.47, 9.43, 1.41]}}, {"charge": "−1", "unpaired_electrons": 0, "lowest_of_the_charges_tried_at_fermi_levels": "above 0.85 eV and below 3.36 eV", "formation_energy_in_r2scan_ev": 10.35, "correction_included_in_hse06_ev": 0.09, "bonds_of_the_added_Tl": "O at 2.14, O at 2.15, O at 2.34, O at 2.35, O at 2.40, O at 2.49 Å", "unpaired_electrons_tried_in_either_method": [0], "starts": {"HSE06": 1, "r²SCAN": 8}, "largest_force_ev_per_angstrom": 0.031, "relaxed_positions_of_atoms_that_moved_over_0.15_angstrom": {"O13": [11.18, 8.73, 4.03], "O36": [7.97, 5.81, 3.02], "O39": [9.5, 9.37, 1.4], "O53": [7.49, 7.21, 0.87]}}, {"charge": "−2", "unpaired_electrons": 1, "carriers": "on or beside the defect", "formation_energy_in_r2scan_ev": 13.08, "correction_included_in_hse06_ev": 0.32, "bonds_of_the_added_Tl": "O at 2.27, O at 2.28, O at 2.40, O at 2.51 Å", "atoms_with_most_spin": [{"atom": "Tl108", "spin": 0.44}, {"atom": "O35", "spin": 0.13, "from_the_added_atom_angstrom": 2.3, "bonds": "Zr at 1.99, Zr at 2.01, Tl at 2.27 Å"}], "unpaired_electrons_tried_in_either_method": [1], "starts": {"HSE06": 1, "r²SCAN": 12}, "largest_force_ev_per_angstrom": 0.039, "relaxed_positions_of_atoms_that_moved_over_0.15_angstrom": {"O9": [10.09, 5.97, 0.36], "O13": [11.22, 8.74, 4.12], "O14": [5.22, 4.91, 3.98], "O35": [1.14, 6.81, 2.03], "O36": [7.81, 5.73, 3.13], "O39": [9.44, 9.55, 1.35], "O50": [9.12, 12.56, 2.14], "O53": [7.55, 7.16, 0.88], "O57": [8.54, 8.4, 4.24]}}, {"charge": "−3", "unpaired_electrons": 0, "carriers": "on or beside the defect", "lowest_of_the_charges_tried_at_fermi_levels": "above 3.36 eV", "formation_energy_in_r2scan_ev": 15.59, "correction_included_in_hse06_ev": 0.72, "bonds_of_the_added_Tl": "O at 2.44, O at 2.45 Å", "unpaired_electrons_tried_in_either_method": [0, 2], "starts": {"HSE06": 1, "r²SCAN": 15}, "largest_force_ev_per_angstrom": 0.041, "relaxed_positions_of_atoms_that_moved_over_0.15_angstrom": {"O9": [10.17, 5.9, 0.2], "O10": [10.01, 3.72, 1.95], "O13": [11.27, 8.73, 4.22], "O14": [5.08, 4.86, 4.06], "O16": [5.03, 7.79, 0.89], "O17": [-0.68, 7.9, 6.15], "O23": [7.6, 6.59, 6.6], "O24": [1.04, 3.75, 10.21], "O26": [2.69, 5.63, 0.31], "O35": [1.27, 6.77, 2.04], "O36": [7.66, 5.66, 3.2], "O39": [9.38, 9.72, 1.3], "O40": [6.76, 6.64, 9.3], "O46": [7.83, 9.52, 6.53], "O50": [9.15, 12.62, 2.14], "O53": [7.54, 7.12, 0.83], "O57": [8.46, 8.56, 4.27], "O62": [4.25, 2.53, 3.44], "O63": [8.59, 10.69, 9.8], "O65": [3.94, 6.21, 2.5]}}]}